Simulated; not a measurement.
{"formula": "BaSrMnS3", "space_group": "Pnma", "property": "phonon spectrum", "method": {"name": "harmonic phonons by finite displacements in r²SCAN+rVV10", "program": "The DFT code for the forces and phonopy 4.13 for the interpolation, with our own scripts for the force constants and sums", "known_error": "In our tests of r²SCAN on magnetic insulators, mostly with a U, the highest optical frequency at Γ, without any longitudinal shift, was typically 1% from the measured one and at worst 35% (17 crystals), and the entropy, which lacks the spins' part, up to 22% too low (4)."}, "notes": ["The force constants are from frozen waves at 8 distinct wavevectors, on a superlattice that is at least 8 Å across.", "Its magnetic state has less symmetry than its space group, as has any distortion that comes with it, which can split modes, and where it makes two kinds of one named point, the softer is listed.", "The LO–TO splitting is from Born charges and ε∞ found by perturbation theory with PBEsol+U, on the crystal as relaxed in PBEsol+U, with a U of 3.9 eV on Mn, so the longitudinal modes and the highest frequency are less sure than the rest.", "On a superlattice under 10 Å across the displacements may be off by 5% or more, since it has few of the long waves on which they rest.", "The sums over the modes are given whether or not the crystal survives to each temperature, and leave out anharmonicity, thermal expansion and the spins' part.", "An instability between the calculated wavevectors could be missed, as could a weak one to a uniform strain.", "The Debye temperature is that of a Debye spectrum with the same mean frequency, and can lie far from the usual one, which rests on the sound waves.", "The dispersion's lines are in the reciprocal axes of the conventional cell, and run from Γ up to the wave that doubles the primitive cell. A point with * is interpolated, which is least sure for the lowest branches, and can make a real mode imaginary. At ζ = 0 the longitudinal modes have their shift for that direction. On a superlattice under 10 Å across, a low mode with * can be off by half or more, as one was in our test of HfVGe. The moments make some equivalent directions unlike. Each line is only one of those, and its indices don't say which.", "Wavevectors q are in the reciprocal axes of the conventional cell.", "The remaining notes are on the crystal's structure and ground state.", "Without a U, the gap in r²SCAN+rVV10 of a compound with moments on an open d shell can be several times too narrow.", "r²SCAN+rVV10 can choose the wrong magnetic order, or give one to a crystal that really has none."], "structure": {"cell": {"a": 8.631, "b": 4.132, "c": 17.022}, "sites": [["Ba", "4c", 0.2377, 0.25, 0.0423], ["Sr", "4c", 0.0787, 0.25, 0.782], ["Mn", "4c", 0.1274, 0.25, 0.3647], ["S", "4c", 0.0016, 0.25, 0.6025], ["S", "4c", 0.1826, 0.25, 0.228], ["S", "4c", 0.3791, 0.25, 0.4199]], "relaxed_in": "r²SCAN+rVV10", "starting_structure": "a calculated one from the Open Quantum Materials Database"}, "values": {"has_imaginary_modes": false, "highest_frequency_cm-1": 344, "optical_frequencies_at_gamma_cm-1": [42, 48, 51, 52, 66, 66, 73, 78, 80, 82, 82, 86, 88, 88, 96, 100, 100, 102, 107, 109, 117, 117, 120, 121, 126, 126, 127, 132, 135, 139, 140, 145, 151, 159, 160, 163, 163, 164, 164, 164, 168, 173, 176, 178, 178, 193, 196, 196, 208, 213, 237, 242, 242, 249, 252, 252, 256, 294, 294, 297, 297, 298, 300, 308, 318, 320, 321, 326, 343], "frequencies_at_zone_boundary_cm-1": {"q = (0, 0, 1/2)": [24, 24, 27, 27, 45, 45, 65, 65, 66, 66, 69, 69, 81, 81, 88, 88, 97, 97, 101, 101, 108, 108, 112, 112, 117, 117, 125, 125, 127, 127, 133, 133, 142, 142, 150, 150, 159, 159, 161, 161, 164, 164, 171, 171, 175, 175, 177, 177, 196, 196, 209, 209, 230, 230, 248, 248, 250, 250, 255, 255, 294, 294, 297, 297, 299, 299, 313, 313, 324, 324, 344, 344], "q = (1/2, 0, 0)": [43, 43, 50, 50, 60, 60, 63, 63, 71, 71, 76, 76, 83, 83, 83, 83, 88, 88, 105, 105, 108, 108, 113, 113, 115, 115, 115, 115, 126, 126, 135, 135, 137, 137, 142, 142, 161, 161, 163, 163, 164, 164, 173, 173, 173, 173, 175, 175, 193, 193, 201, 201, 232, 232, 240, 240, 255, 255, 262, 262, 294, 294, 297, 297, 303, 303, 307, 307, 334, 334, 338, 338], "q = (1/2, 0, 1/2)": [43, 43, 51, 51, 58, 58, 59, 59, 77, 77, 80, 80, 81, 81, 82, 82, 92, 92, 96, 96, 108, 108, 114, 114, 115, 115, 115, 115, 132, 132, 133, 133, 139, 139, 140, 140, 161, 161, 162, 162, 164, 164, 173, 173, 173, 173, 175, 175, 193, 193, 201, 201, 234, 234, 240, 240, 256, 256, 261, 261, 294, 294, 297, 297, 302, 302, 308, 308, 336, 336, 337, 337], "q = (1/2, 1/2, 1/2)": [73, 73, 73, 73, 78, 78, 78, 78, 90, 90, 90, 90, 96, 96, 96, 96, 103, 103, 103, 103, 118, 118, 118, 118, 131, 131, 131, 131, 149, 149, 149, 149, 154, 154, 154, 154, 157, 157, 157, 157, 182, 182, 182, 182, 201, 201, 201, 201, 216, 216, 216, 216, 217, 217, 217, 217, 247, 247, 247, 247, 296, 296, 296, 296, 302, 302, 302, 302, 314, 314, 314, 314], "q = (1/2, 1/2, 0)": [73, 73, 74, 74, 78, 78, 78, 78, 90, 90, 90, 90, 96, 96, 96, 96, 103, 103, 103, 103, 118, 118, 118, 118, 131, 131, 131, 131, 149, 149, 149, 149, 153, 153, 153, 153, 158, 158, 158, 158, 182, 182, 182, 182, 201, 201, 201, 201, 215, 215, 215, 215, 217, 217, 217, 217, 247, 247, 247, 247, 296, 296, 296, 296, 302, 302, 302, 302, 314, 314, 314, 314], "q = (0, 1/2, 1/2)": [74, 74, 75, 75, 80, 80, 80, 80, 84, 84, 92, 92, 92, 92, 96, 96, 105, 105, 106, 106, 108, 108, 126, 126, 132, 132, 134, 134, 144, 144, 149, 149, 153, 153, 154, 154, 157, 157, 161, 161, 175, 175, 191, 191, 198, 198, 203, 203, 205, 205, 209, 209, 223, 223, 226, 226, 246, 246, 247, 247, 294, 294, 296, 296, 303, 303, 305, 305, 314, 314, 315, 315], "q = (0, 1/2, 0)": [75, 75, 76, 76, 79, 79, 81, 81, 81, 81, 92, 92, 92, 92, 97, 97, 105, 105, 106, 106, 108, 108, 125, 126, 132, 132, 134, 134, 144, 144, 148, 148, 152, 152, 155, 155, 158, 158, 160, 160, 175, 175, 191, 191, 198, 198, 203, 203, 205, 205, 209, 209, 223, 223, 226, 226, 246, 246, 247, 247, 294, 294, 296, 297, 303, 303, 305, 305, 314, 314, 315, 315]}, "dispersion_cm-1": {"(ζ, 0, 0)": {"ζ = 0": [0, 0, 0, 42, 48, 51, 52, 66, 66, 73, 78, 80, 82, 83, 86, 88, 88, 96, 100, 100, 102, 107, 109, 117, 117, 120, 121, 126, 126, 127, 132, 135, 139, 145, 151, 153, 159, 160, 163, 163, 164, 164, 168, 168, 173, 176, 178, 178, 193, 196, 208, 213, 219, 237, 242, 242, 249, 252, 256, 267, 294, 294, 297, 297, 300, 302, 308, 320, 321, 326, 340, 343], "ζ = 1/4*": [25, 26, 44, 45, 54, 56, 58, 63, 65, 70, 76, 77, 78, 84, 86, 91, 94, 94, 96, 101, 107, 110, 113, 114, 116, 117, 118, 119, 126, 129, 130, 134, 139, 142, 145, 150, 160, 161, 162, 163, 164, 165, 166, 170, 174, 175, 177, 179, 192, 193, 205, 206, 226, 235, 239, 243, 253, 254, 256, 266, 294, 294, 297, 297, 301, 303, 306, 313, 328, 330, 338, 343], "ζ = 1/2": [43, 43, 50, 50, 60, 60, 63, 63, 71, 71, 76, 76, 83, 83, 83, 83, 88, 88, 105, 105, 108, 108, 113, 113, 115, 115, 115, 115, 126, 126, 135, 135, 137, 137, 142, 142, 161, 161, 163, 163, 164, 164, 173, 173, 173, 173, 175, 175, 193, 193, 201, 201, 232, 232, 240, 240, 255, 255, 262, 262, 294, 294, 297, 297, 303, 303, 307, 307, 334, 334, 338, 338]}, "(0, ζ, 0)": {"ζ = 0": [0, 0, 0, 42, 48, 51, 52, 66, 66, 73, 78, 80, 82, 83, 86, 88, 88, 96, 100, 100, 102, 107, 109, 117, 120, 120, 121, 126, 126, 127, 132, 135, 139, 140, 145, 151, 159, 160, 163, 163, 164, 164, 164, 168, 173, 178, 178, 193, 196, 196, 208, 213, 218, 237, 242, 242, 249, 252, 252, 256, 294, 297, 297, 298, 300, 308, 318, 320, 321, 326, 332, 343], "ζ = 1/4*": [49, 55, 63, 63, 66, 76, 80, 80, 81, 82, 84, 85, 89, 91, 95, 98, 98, 101, 104, 105, 105, 107, 110, 115, 127, 128, 131, 132, 137, 137, 138, 139, 141, 144, 150, 151, 152, 154, 161, 162, 182, 182, 183, 184, 188, 188, 193, 194, 194, 200, 203, 209, 222, 225, 232, 232, 244, 244, 244, 244, 294, 298, 300, 300, 305, 308, 313, 313, 314, 317, 325, 328], "ζ = 1/2": [75, 75, 76, 76, 79, 79, 81, 81, 81, 81, 92, 92, 92, 92, 97, 97, 105, 105, 106, 106, 108, 108, 125, 126, 132, 132, 134, 134, 144, 144, 148, 148, 152, 152, 155, 155, 158, 158, 160, 160, 175, 175, 191, 191, 198, 198, 203, 203, 205, 205, 209, 209, 223, 223, 226, 226, 246, 246, 247, 247, 294, 294, 296, 297, 303, 303, 305, 305, 314, 314, 315, 315]}, "(0, 0, ζ)": {"ζ = 0": [0, 0, 0, 42, 48, 51, 53, 66, 66, 73, 78, 80, 82, 83, 86, 88, 88, 96, 100, 100, 102, 107, 109, 117, 117, 121, 125, 126, 126, 127, 132, 135, 140, 145, 147, 151, 160, 161, 163, 163, 164, 164, 164, 168, 173, 176, 178, 178, 196, 196, 208, 213, 224, 237, 242, 249, 250, 252, 255, 256, 294, 294, 297, 297, 298, 300, 309, 318, 321, 326, 343, 343], "ζ = 1/4*": [12, 14, 23, 35, 39, 58, 60, 65, 66, 66, 71, 76, 80, 82, 87, 88, 96, 100, 101, 102, 102, 107, 108, 117, 117, 119, 125, 126, 127, 127, 132, 134, 141, 144, 148, 151, 159, 160, 161, 162, 163, 164, 169, 170, 172, 176, 177, 178, 196, 196, 208, 211, 226, 234, 245, 249, 250, 251, 255, 255, 294, 294, 297, 297, 298, 300, 311, 316, 322, 325, 343, 344], "ζ = 1/2": [24, 24, 27, 27, 45, 45, 65, 65, 66, 66, 69, 69, 81, 81, 88, 88, 97, 97, 101, 101, 108, 108, 112, 112, 117, 117, 125, 125, 127, 127, 133, 133, 142, 142, 150, 150, 159, 159, 161, 161, 164, 164, 171, 171, 175, 175, 177, 177, 196, 196, 209, 209, 230, 230, 248, 248, 250, 250, 255, 255, 294, 294, 297, 297, 299, 299, 313, 313, 324, 324, 344, 344]}}, "density_of_states": {"bin_width_cm-1": 20, "percent_of_modes": [0, 1, 2, 10, 11, 9, 10, 10, 6, 8, 5, 5, 6, 0, 5, 8, 3, 0]}, "mean_frequency_cm-1": 170, "mean_frequency_by_element_cm-1": {"Ba": 92, "Sr": 113, "Mn": 179, "S": 212}, "debye_temperature_of_the_mean_frequency_K": 326, "widest_gap_cm-1": 27, "branch_groups": [{"branches": 60, "range_cm-1": [0, 267], "kinetic_energy_percent": {"S": 45, "Ba": 20, "Sr": 20, "Mn": 15}}, {"branches": 12, "range_cm-1": [294, 344], "kinetic_energy_percent": {"S": 77, "Mn": 23}}], "zero_point_energy_meV_per_atom": 31.6, "vibrational_free_energy_meV_per_atom": {"50 K": 31, "100 K": 27, "200 K": 8, "298 K": -22, "600 K": -157, "1000 K": -395}, "vibrational_entropy_J_per_K_mol_atoms": {"50 K": 3.6, "100 K": 11.6, "200 K": 24.8, "298 K": 33.8, "600 K": 50.6, "1000 K": 63.2}, "isochoric_heat_capacity_J_per_K_mol_atoms": {"50 K": 7.4, "100 K": 15.7, "200 K": 21.7, "298 K": 23.3, "600 K": 24.5, "1000 K": 24.8}, "isochoric_specific_heat_at_298_K_J_per_g_K": 0.372, "mean_on_site_force_constant_N_per_m": {"Ba": 78, "Sr": 73, "Mn": 125, "S": 95}, "rms_displacement_along_one_axis_at_298_K_Å": {"Ba": 0.096, "Sr": 0.097, "Mn": 0.095, "S": 0.098}, "rms_displacement_along_one_axis_at_0_K_Å": {"Ba": 0.039, "Sr": 0.044, "Mn": 0.047, "S": 0.054}, "rms_displacement_by_axis_at_298_K_Å": {"Ba": {"a": 0.096, "b": 0.097, "c": 0.096}, "Sr": {"a": 0.098, "b": 0.091, "c": 0.103}, "Mn": {"a": 0.093, "b": 0.095, "c": 0.097}, "S": {"a": 0.097, "b": 0.099, "c": 0.099}}}, "ground_state": {"method": "r²SCAN+rVV10", "program": "dft", "energy_above_hull_meV_per_atom": 12, "magnetic_order": "antiferromagnetic"}, "notes_on_the_results": {"notes": ["The optical frequencies at Γ are without the shift of the longitudinal modes, which takes none above the highest.", "The zone's boundary is listed only where a wave doubles the cell. The softest mode there has 40% of its kinetic energy on Ba, 25% on S, 22% on Sr and 14% on Mn, and moves the atoms mostly along b.", "The forces are those of its calculated antiferromagnetic order at 0 K."]}, "run_times": {"this_property": ["r²SCAN+rVV10 single point, 163 runs (spin-polarised): from 32 s (48 atoms, 24 k-points) to 2.1 min (96 atoms, 12 k-points) on 16 vCPUs (AMD EPYC), summing to 3.6 h.", "PBEsol+U single point, 2 runs (48 atoms, spin-polarised): 16 s (8 k-points) and 35 s (48 k-points) on 16 vCPUs (AMD EPYC).", "PBEsol+U relaxation (48 atoms, 8 k-points, spin-polarised, 5 steps): 31 s on 16 vCPUs (AMD EPYC).", "PBEsol+U single point with band energies, 2 runs (48 atoms, 48 k-points, spin-polarised): 30 s (bands at 5 k-points) and 88 s (bands at 34 k-points) on 16 vCPUs (AMD EPYC).", "PBEsol+U DFPT permittivity and Born charges with their ground state (48 atoms, 16 k-points, further k-points of its own for the field's response, spin-polarised): 4.5 min on 16 vCPUs (AMD EPYC).", "phonopy, phonon spectrum and thermal properties from given force constants (24 atoms): 4 s on 4 vCPUs (AMD EPYC).", "phonopy, phonon density of states from given force constants (24 atoms): 2 s on 4 vCPUs (AMD EPYC).", "phonopy, phonon dispersion from given force constants (24 atoms): 2 s on 4 vCPUs (AMD EPYC).", "Together these used 60 vCPU-hours."]}}